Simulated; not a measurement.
{"formula": "MnTe6O13", "space_group": "R-3", "property": "infrared spectrum", "method": {"name": "r²SCAN+U (U = 1.7 eV on Mn), from the harmonic vibrations at Γ and the Born charges, with those charges from Berry phases, and with the electronic permittivity in HSE06", "program": "dft", "known_error": "In our tests of r²SCAN on 200 measured infrared and Raman lines of 41 crystals, half of the frequencies were within 1.6% and nine in ten within 7%, soft ones worst, but no intensity was compared with a measurement; none of those tests was on a magnet."}, "notes": ["In our tests HSE06's electronic permittivity was 5% below the measured one in MnO, and 7 to 25% below PBEsol+U's in four oxides.", "By symmetry, the optical modes are 20Ag + 20Eg, seen in Raman spectra alone; and 19Au + 19Eu, seen in infrared spectra alone.", "Only a few kinds of bond are examined in naming a mode's motion, so it may also stretch others.", "The lines are at their harmonic, transverse frequencies. Stability away from Γ wasn't calculated. Intensities are areas, averaged over directions and for a mole of the formula as it's written. A relative one has the largest as 100, and is null where symmetry forbids the line. Brackets give the direction of the field that is absorbed. Only the main shares of the kinetic energy are given.", "The values leave out spin–orbit coupling.", "The remaining notes are on the crystal's structure and ground state.", "In our tests on oxides of divalent Mn or Ni, the gap in r²SCAN with a U was mostly too narrow, by up to 1.8 eV.", "r²SCAN+U can choose the wrong magnetic order, or give one to a crystal that really has none."], "caution": "Some of these results are doubtful; see the notes after them.", "structure": {"cell": {"a": 10.28, "c": 19.419}, "sites": [["Mn", "6c", 0, 0, 0.2435], ["Te", "18f", 0.0604, 0.231, 0.9083], ["Te", "18f", 0.0839, 0.2372, 0.4032], ["O", "6c", 0, 0, 0.4098], ["O", "18f", -0.0006, 0.7481, 0.4461], ["O", "18f", 0.0492, 0.1962, 0.8141], ["O", "18f", 0.0537, 0.1816, 0.0711], ["O", "18f", 0.0884, 0.8819, 0.3077]], "relaxed_in": "r²SCAN+U (U = 1.7 eV on Mn)", "starting_structure": "a measured one from the Crystallography Open Database"}, "values": {"infrared_active_lines": 38, "strongest_line_cm-1": 310, "its_intensity_km_per_mol": 2868, "total_intensity_km_per_mol": 19467, "highest_polar_longitudinal_frequency_cm-1": 796, "lines": [{"frequency_cm-1": 53, "symmetry": "Eg", "relative_intensity": null, "raman_active": true, "kinetic_energy": "Te 86%"}, {"frequency_cm-1": 54, "symmetry": "Eu (⊥ c)", "relative_intensity": 2, "raman_active": false, "kinetic_energy": "Te 89%"}, {"frequency_cm-1": 71, "symmetry": "Au (∥ c)", "relative_intensity": 0, "raman_active": false, "kinetic_energy": "Te 81%, O 19%"}, {"frequency_cm-1": 75, "symmetry": "Eg", "relative_intensity": null, "raman_active": true, "kinetic_energy": "Te 91%"}, {"frequency_cm-1": 75, "symmetry": "Eu (⊥ c)", "relative_intensity": 19, "raman_active": false, "kinetic_energy": "Te 70%, O 28%"}, {"frequency_cm-1": 81, "symmetry": "Ag", "relative_intensity": null, "raman_active": true, "kinetic_energy": "Te 81%, O 18%"}, {"frequency_cm-1": 81, "symmetry": "Au (∥ c)", "relative_intensity": 0, "raman_active": false, "kinetic_energy": "Te 65%, O 35%"}, {"frequency_cm-1": 90, "symmetry": "Ag", "relative_intensity": null, "raman_active": true, "kinetic_energy": "O 49%, Te 45%"}, {"frequency_cm-1": 91, "symmetry": "Au (∥ c)", "relative_intensity": 3, "raman_active": false, "kinetic_energy": "Te 78%, O 22%"}, {"frequency_cm-1": 92, "symmetry": "Eu (⊥ c)", "relative_intensity": 0, "raman_active": false, "kinetic_energy": "Te 75%, O 21%"}, {"frequency_cm-1": 112, "symmetry": "Eu (⊥ c)", "relative_intensity": 2, "raman_active": false, "kinetic_energy": "Te 67%, O 31%"}, {"frequency_cm-1": 118, "symmetry": "Ag", "relative_intensity": null, "raman_active": true, "kinetic_energy": "O 49%, Te 43%"}, {"frequency_cm-1": 118, "symmetry": "Eg", "relative_intensity": null, "raman_active": true, "kinetic_energy": "O 49%, Te 36%"}, {"frequency_cm-1": 132, "symmetry": "Eu (⊥ c)", "relative_intensity": 21, "raman_active": false, "kinetic_energy": "Te 46%, O 35%, Mn 19%"}, {"frequency_cm-1": 134, "symmetry": "Eg", "relative_intensity": null, "raman_active": true, "kinetic_energy": "Te 53%, O 38%"}, {"frequency_cm-1": 135, "symmetry": "Ag", "relative_intensity": null, "raman_active": true, "kinetic_energy": "Te 59%, O 35%"}, {"frequency_cm-1": 147, "symmetry": "Au (∥ c)", "relative_intensity": 2, "raman_active": false, "kinetic_energy": "Te 48%, Mn 32%, O 20%"}, {"frequency_cm-1": 148, "symmetry": "Eg", "relative_intensity": null, "raman_active": true, "kinetic_energy": "Te 71%, O 25%"}, {"frequency_cm-1": 161, "symmetry": "Ag", "relative_intensity": null, "raman_active": true, "kinetic_energy": "Te 73%, O 26%"}, {"frequency_cm-1": 162, "symmetry": "Eu (⊥ c)", "relative_intensity": 27, "raman_active": false, "kinetic_energy": "O 70%, Te 30%"}, {"frequency_cm-1": 164, "symmetry": "Eg", "relative_intensity": null, "raman_active": true, "kinetic_energy": "O 46%, Te 42%"}, {"frequency_cm-1": 165, "symmetry": "Ag", "relative_intensity": null, "raman_active": true, "kinetic_energy": "Mn 42%, Te 36%, O 21%"}, {"frequency_cm-1": 165, "symmetry": "Au (∥ c)", "relative_intensity": 8, "raman_active": false, "kinetic_energy": "Te 42%, O 41%, Mn 17%"}, {"frequency_cm-1": 174, "symmetry": "Eg", "relative_intensity": null, "raman_active": true, "kinetic_energy": "O 50%, Te 27%, Mn 23%"}, {"frequency_cm-1": 188, "symmetry": "Au (∥ c)", "relative_intensity": 0, "raman_active": false, "kinetic_energy": "O 76%, Te 24%"}, {"frequency_cm-1": 196, "symmetry": "Eu (⊥ c)", "relative_intensity": 30, "raman_active": false, "kinetic_energy": "O 48%, Te 30%, Mn 22%"}, {"frequency_cm-1": 199, "symmetry": "Eg", "relative_intensity": null, "raman_active": true, "kinetic_energy": "Te 53%, O 44%"}, {"frequency_cm-1": 200, "symmetry": "Ag", "relative_intensity": null, "raman_active": true, "kinetic_energy": "Te 68%, O 31%"}, {"frequency_cm-1": 210, "symmetry": "Eu (⊥ c)", "relative_intensity": 5, "raman_active": false, "kinetic_energy": "O 61%, Mn 23%, Te 15%"}, {"frequency_cm-1": 210, "symmetry": "Au (∥ c)", "relative_intensity": 0, "raman_active": false, "kinetic_energy": "O 55%, Mn 27%, Te 17%"}, {"frequency_cm-1": 223, "symmetry": "Eg", "relative_intensity": null, "raman_active": true, "kinetic_energy": "Te 42%, O 39%, Mn 19%"}, {"frequency_cm-1": 223, "symmetry": "Eu (⊥ c)", "relative_intensity": 83, "raman_active": false, "kinetic_energy": "O 85%", "motion": "stretches Te–O"}, {"frequency_cm-1": 231, "symmetry": "Au (∥ c)", "relative_intensity": 4, "raman_active": false, "kinetic_energy": "O 50%, Te 44%"}, {"frequency_cm-1": 238, "symmetry": "Ag", "relative_intensity": null, "raman_active": true, "kinetic_energy": "Te 61%, O 21%, Mn 18%"}, {"frequency_cm-1": 240, "symmetry": "Ag", "relative_intensity": null, "raman_active": true, "kinetic_energy": "O 95%"}, {"frequency_cm-1": 250, "symmetry": "Au (∥ c)", "relative_intensity": 3, "raman_active": false, "kinetic_energy": "O 81%, Te 17%"}, {"frequency_cm-1": 254, "symmetry": "Eg", "relative_intensity": null, "raman_active": true, "kinetic_energy": "O 86%"}, {"frequency_cm-1": 269, "symmetry": "Ag", "relative_intensity": null, "raman_active": true, "kinetic_energy": "O 86%"}, {"frequency_cm-1": 273, "symmetry": "Eu (⊥ c)", "relative_intensity": 26, "raman_active": false, "kinetic_energy": "O 78%, Mn 15%"}, {"frequency_cm-1": 273, "symmetry": "Au (∥ c)", "relative_intensity": 0, "raman_active": false, "kinetic_energy": "O 67%, Te 23%"}, {"frequency_cm-1": 283, "symmetry": "Au (∥ c)", "relative_intensity": 0, "raman_active": false, "kinetic_energy": "O 75%, Te 25%"}, {"frequency_cm-1": 285, "symmetry": "Ag", "relative_intensity": null, "raman_active": true, "kinetic_energy": "O 61%, Te 30%"}, {"frequency_cm-1": 291, "symmetry": "Eg", "relative_intensity": null, "raman_active": true, "kinetic_energy": "O 81%, Te 16%"}, {"frequency_cm-1": 307, "symmetry": "Ag", "relative_intensity": null, "raman_active": true, "kinetic_energy": "O 60%, Te 37%"}, {"frequency_cm-1": 310, "symmetry": "Eu (⊥ c)", "relative_intensity": 100, "raman_active": false, "kinetic_energy": "O 83%, Te 16%"}, {"frequency_cm-1": 310, "symmetry": "Eg", "relative_intensity": null, "raman_active": true, "kinetic_energy": "O 79%, Te 17%"}, {"frequency_cm-1": 331, "symmetry": "Eu (⊥ c)", "relative_intensity": 12, "raman_active": false, "kinetic_energy": "O 78%, Te 21%"}, {"frequency_cm-1": 349, "symmetry": "Eu (⊥ c)", "relative_intensity": 24, "raman_active": false, "kinetic_energy": "O 96%"}, {"frequency_cm-1": 350, "symmetry": "Eg", "relative_intensity": null, "raman_active": true, "kinetic_energy": "O 81%, Te 16%"}, {"frequency_cm-1": 352, "symmetry": "Au (∥ c)", "relative_intensity": 6, "raman_active": false, "kinetic_energy": "O 93%"}, {"frequency_cm-1": 361, "symmetry": "Ag", "relative_intensity": null, "raman_active": true, "kinetic_energy": "O 88%"}, {"frequency_cm-1": 361, "symmetry": "Au (∥ c)", "relative_intensity": 0, "raman_active": false, "kinetic_energy": "O 92%"}, {"frequency_cm-1": 373, "symmetry": "Eu (⊥ c)", "relative_intensity": 0, "raman_active": false, "kinetic_energy": "O 94%"}, {"frequency_cm-1": 393, "symmetry": "Eg", "relative_intensity": null, "raman_active": true, "kinetic_energy": "O 97%"}, {"frequency_cm-1": 395, "symmetry": "Ag", "relative_intensity": null, "raman_active": true, "kinetic_energy": "O 90%"}, {"frequency_cm-1": 424, "symmetry": "Eg", "relative_intensity": null, "raman_active": true, "kinetic_energy": "O 93%", "motion": "stretches Te–O"}, {"frequency_cm-1": 436, "symmetry": "Au (∥ c)", "relative_intensity": 0, "raman_active": false, "kinetic_energy": "O 95%"}, {"frequency_cm-1": 445, "symmetry": "Ag", "relative_intensity": null, "raman_active": true, "kinetic_energy": "O 98%"}, {"frequency_cm-1": 478, "symmetry": "Eu (⊥ c)", "relative_intensity": 1, "raman_active": false, "kinetic_energy": "O 96%", "motion": "stretches Te–O"}, {"frequency_cm-1": 485, "symmetry": "Au (∥ c)", "relative_intensity": 5, "raman_active": false, "kinetic_energy": "O 92%", "motion": "stretches Te–O"}, {"frequency_cm-1": 491, "symmetry": "Ag", "relative_intensity": null, "raman_active": true, "kinetic_energy": "O 99%", "motion": "stretches Te–O"}, {"frequency_cm-1": 499, "symmetry": "Eg", "relative_intensity": null, "raman_active": true, "kinetic_energy": "O 97%", "motion": "stretches Te–O"}, {"frequency_cm-1": 559, "symmetry": "Au (∥ c)", "relative_intensity": 41, "raman_active": false, "kinetic_energy": "O 93%", "motion": "stretches Te–O"}, {"frequency_cm-1": 571, "symmetry": "Ag", "relative_intensity": null, "raman_active": true, "kinetic_energy": "O 95%", "motion": "stretches Te–O"}, {"frequency_cm-1": 582, "symmetry": "Eu (⊥ c)", "relative_intensity": 95, "raman_active": false, "kinetic_energy": "O 90%", "motion": "stretches Te–O"}, {"frequency_cm-1": 605, "symmetry": "Au (∥ c)", "relative_intensity": 68, "raman_active": false, "kinetic_energy": "O 91%", "motion": "stretches Te–O"}, {"frequency_cm-1": 630, "symmetry": "Eg", "relative_intensity": null, "raman_active": true, "kinetic_energy": "O 93%", "motion": "stretches Te–O"}, {"frequency_cm-1": 641, "symmetry": "Eu (⊥ c)", "relative_intensity": 26, "raman_active": false, "kinetic_energy": "O 93%", "motion": "stretches Te–O"}, {"frequency_cm-1": 652, "symmetry": "Ag", "relative_intensity": null, "raman_active": true, "kinetic_energy": "O 94%", "motion": "stretches Te–O"}, {"frequency_cm-1": 663, "symmetry": "Eg", "relative_intensity": null, "raman_active": true, "kinetic_energy": "O 96%", "motion": "stretches Te–O"}, {"frequency_cm-1": 708, "symmetry": "Eu (⊥ c)", "relative_intensity": 42, "raman_active": false, "kinetic_energy": "O 91%", "motion": "stretches Te–O"}, {"frequency_cm-1": 716, "symmetry": "Ag", "relative_intensity": null, "raman_active": true, "kinetic_energy": "O 93%", "motion": "stretches Te–O"}, {"frequency_cm-1": 717, "symmetry": "Eg", "relative_intensity": null, "raman_active": true, "kinetic_energy": "O 92%", "motion": "stretches Te–O"}, {"frequency_cm-1": 732, "symmetry": "Au (∥ c)", "relative_intensity": 3, "raman_active": false, "kinetic_energy": "O 92%", "motion": "stretches Te–O"}, {"frequency_cm-1": 759, "symmetry": "Ag", "relative_intensity": null, "raman_active": true, "kinetic_energy": "O 92%", "motion": "stretches Te–O"}, {"frequency_cm-1": 767, "symmetry": "Eg", "relative_intensity": null, "raman_active": true, "kinetic_energy": "O 93%", "motion": "stretches Te–O"}, {"frequency_cm-1": 772, "symmetry": "Au (∥ c)", "relative_intensity": 14, "raman_active": false, "kinetic_energy": "O 91%", "motion": "stretches Te–O"}, {"frequency_cm-1": 786, "symmetry": "Eu (⊥ c)", "relative_intensity": 2, "raman_active": false, "kinetic_energy": "O 92%", "motion": "stretches Te–O"}]}, "ground_state": {"method": "r²SCAN+U", "program": "dft", "energy_above_hull_meV_per_atom": 0, "magnetic_order": "antiferromagnetic"}, "notes_on_the_results": {"notes": ["The second strongest line, at 582 cm⁻¹, is 95% as strong as the strongest, so a small error could make them change places.", "The Born charges, as means over directions and each element's atoms, are 2.68 for Mn, 4.45 for Te and −2.26 for O. A line's dipole needn't follow from the mean Born charges, since their principal values run from 2.41 to 6.32 for Te and from −4.49 to −0.90 for O."]}, "run_times": {"this_property": ["r²SCAN+U finite-difference Γ-point phonons with their ground state (40 atoms, 3×3×3 k-mesh, spin-polarised): 48 min on 16 vCPUs (Intel Xeon).", "r²SCAN+U single point with Berry-phase polarisation, 41 runs (40 atoms, 4×4×4 k-mesh, spin-polarised): 88 s to 4.5 min each on 16 vCPUs (Intel Xeon), summing to 96 min.", "HSE06 single point (40 atoms, 9 k-points, spin-polarised): 2.9 min on 16 vCPUs (Intel Xeon).", "HSE06 DFPT permittivity and Born charges with their ground state (40 atoms, 9 k-points, further k-points of its own for the field's response, spin-polarised): 16 min on 32 vCPUs (Intel Xeon).", "Together these used 48 vCPU-hours."]}}